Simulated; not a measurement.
{"formula": "Li3B7O12", "space_group": "P-1", "property": "relaxed structure and formation energy", "method": {"name": "r²SCAN", "program": "dft", "known_error": "On oxides and halides in our tests, it missed measured formation enthalpies by 0.07 eV per atom and volumes by 1% on average. Its competing phases and elements may have used any of our builds. Put on one zero, their energies agreed within 0.13 meV per atom in nine of ten, but about one magnetic run in fifty ended in another state."}, "notes": ["A learned potential took the relaxation's first steps, and DFT finished it. No distortion of lower symmetry was looked for, except any that an order of spins or orbitals brings, so the crystal may be unstable against one.", "The hull is built from a list of measured and predicted phases of these elements, in the same method. Most of those were relaxed by a learned potential and then loosely by DFT, which in a few left the potential's cell as it was.", "A label such as Li1 counts that element's sites, in the structure's order.", "The formation energy is relative to bcc Li, α-rhombohedral B and O₂ molecules.", "Our list of phases has no other structure of this formula, so none was compared.", "The gap in r²SCAN is typically 20 to 30% too narrow, by our tests."], "structure": {"cell": {"a": 6.493, "b": 7.842, "c": 8.524, "alpha": 91.91, "beta": 104.94, "gamma": 99.42}, "sites": [["Li", "2i", 0.0151, 0.3061, 0.1857], ["Li", "2i", 0.2178, 0.8005, 0.5303], ["Li", "2i", 0.4862, 0.9238, 0.1929], ["B", "2i", 0.0435, 0.7096, 0.1865], ["B", "2i", 0.0935, 0.0363, 0.7021], ["B", "2i", 0.2145, 0.1367, 0.9944], ["B", "2i", 0.2494, 0.1322, 0.4632], ["B", "2i", 0.2668, 0.504, 0.7728], ["B", "2i", 0.3859, 0.5735, 0.2119], ["B", "2i", 0.4418, 0.275, 0.2761], ["O", "2i", 0.0357, 0.8293, 0.3176], ["O", "2i", 0.0507, 0.1365, 0.3545], ["O", "2i", 0.0593, 0.2381, 0.9742], ["O", "2i", 0.0646, 0.4677, 0.7925], ["O", "2i", 0.2253, 0.0282, 0.8686], ["O", "2i", 0.2616, 0.0563, 0.6074], ["O", "2i", 0.2716, 0.7048, 0.1901], ["O", "2i", 0.3165, 0.4146, 0.2564], ["O", "2i", 0.3277, 0.6586, 0.7129], ["O", "2i", 0.3603, 0.1361, 0.1424], ["O", "2i", 0.4093, 0.3899, 0.8143], ["O", "2i", 0.4399, 0.1987, 0.4303]], "relaxed_in": "r²SCAN", "before_relaxation": {"source": "a measured one from the Crystallography Open Database", "space_group": "P-1", "cell": {"a": 6.487, "b": 7.84, "c": 8.51, "alpha": 92.11, "beta": 104.85, "gamma": 99.47}, "sites": [["Li", "2i", 0.0119, 0.3052, 0.1854], ["Li", "2i", 0.2145, 0.7977, 0.5292], ["Li", "2i", 0.4822, 0.9244, 0.1938], ["B", "2i", 0.0424, 0.7094, 0.1864], ["B", "2i", 0.0938, 0.036, 0.7021], ["B", "2i", 0.2149, 0.1378, 0.9942], ["B", "2i", 0.2491, 0.1319, 0.4635], ["B", "2i", 0.2676, 0.5033, 0.7718], ["B", "2i", 0.3844, 0.5731, 0.2128], ["B", "2i", 0.4414, 0.2755, 0.277], ["O", "2i", 0.0359, 0.8295, 0.3175], ["O", "2i", 0.0501, 0.1365, 0.3551], ["O", "2i", 0.0601, 0.239, 0.9741], ["O", "2i", 0.0661, 0.4675, 0.792], ["O", "2i", 0.2252, 0.0281, 0.8687], ["O", "2i", 0.2618, 0.0565, 0.6079], ["O", "2i", 0.2706, 0.704, 0.19], ["O", "2i", 0.3155, 0.415, 0.2579], ["O", "2i", 0.328, 0.6576, 0.7118], ["O", "2i", 0.3606, 0.1373, 0.1424], ["O", "2i", 0.4104, 0.3898, 0.8137], ["O", "2i", 0.4393, 0.1989, 0.4305]]}}, "values": {"formation_energy_eV_per_atom": -2.594, "energy_above_hull_meV_per_atom": 0, "cohesive_energy_eV_per_atom": 6.33, "band_gap_eV": 6.23, "gap_is_direct": false, "least_direct_gap_eV": 6.27, "density_g_per_cm3": 2.32, "volume_Å3_per_atom": 9.37, "magnetic_order": "none", "dimensions_of_bonding": 3, "is_polar": false, "nearest_neighbours_Å": {"B–O": 1.35, "Li–O": 1.93}, "neighbours": {"Li1": "6 O (4 at 1.93 to 1.99 and 2 at 2.64 to 2.78 Å) [1 more O at 2.88 Å]", "Li2": "5 O at 1.94 to 2.32 Å", "Li3": "5 O (4 at 1.98 to 2.05 and 1 at 2.66 Å) [2 more O at 3.01 to 3.06 Å]", "B1, B2 and B7": "4 O at 1.44 to 1.51 Å", "B3, B4, B5 and B6": "3 O at 1.35 to 1.39 Å", "O1, O3, O4, O7, O8, O10 and O12": "2 B at 1.35 to 1.49 Å (121 to 131° apart) and 1 Li at 1.93 to 2.16 Å", "O2": "2 B at 1.39 and 1.50 Å (116° apart) and 2 Li at 1.99 and 2.32 Å", "O5 and O9": "2 B at 1.37 to 1.48 Å (121° apart) and 2 Li (1 at 1.99 to 2.05 and 1 at 2.64 to 2.78 Å)", "O6": "2 B at 1.37 and 1.51 Å (127° apart) and 2 Li at 2.02 and 2.04 Å", "O11": "2 B at 1.38 and 1.39 Å (120° apart) and 1 Li at 2.66 Å"}, "shortest_distances_of_other_pairs_Å": {"Li–B": 2.56, "Li–Li": 3.15}, "lowest_mixture_of_other_formulas": [{"formula": "Li2B4O7", "space_group": "I4_1cd", "share_of_atoms": 0.591, "formation_energy_eV_per_atom": -2.589, "structure_is_from": "the Materials Project"}, {"formula": "LiB3O5", "space_group": "Pna2_1", "share_of_atoms": 0.409, "formation_energy_eV_per_atom": -2.587, "structure_is_from": "the Materials Project"}], "energy_above_that_mixture_meV_per_atom": -6}, "measured": ["Measured at an unlisted temperature: a = 6.487 Å, b = 7.840 Å, c = 8.510 Å, α = 92.11°, β = 104.85° and γ = 99.47° (Jiang et al., Acta Crystallographica C, 1990; COD 9007831). The relaxed volume is 0.3% larger. In the measured cell, the relaxed fractional coordinates put every atom within 0.03 Å of its measured place.", "Measured: volume 9.35 Å³/atom (diffraction)."], "notes_on_the_results": {"notes": ["Through its 6 O, Li1 shares edges with 1 Li and 2 B, and corners with 1 Li (Li–O–Li 119°) and 8 B. Through its 5 O, Li2 shares edges with 1 Li and 2 B, and corners with 1 Li (Li–O–Li 102°) and 6 B. Through its 5 O, Li3 shares edges with 2 B, and corners with 2 Li (Li–O–Li 102 to 119°) and 6 B. Through its 3 to 4 O, each B shares edges with 0 to 3 Li, and corners with 1 to 5 Li and 3 to 4 B (B–O–B 116 to 131°).", "The relaxed crystal is itself among the listed phases, one from the Materials Project, and the Materials Project or the COD lists a sample in its space group.", "No moments survive from a start with parallel spins.", "The band gap is indirect, from the zone-boundary point k = (0, 0.5, −0.5) to Γ. The least direct gap lies at Γ. Here k is in the reciprocal axes of the conventional cell."]}, "run_times": {"relaxation_and_ground_state": ["The learned potential PET-MAD, first guess at the structure, which DFT may not use (44 atoms): 18 s on 4 vCPUs (Intel Xeon).", "r²SCAN single point, 2 runs (44 atoms): 12 s (24 k-points, spin-polarised) and 18 s (96 k-points) on 16 vCPUs (AMD EPYC).", "r²SCAN relaxation (44 atoms, 24 k-points, 5 steps): 13 s on 16 vCPUs (AMD EPYC).", "r²SCAN single point with band energies, 3 runs (44 atoms, 24 k-points): from 10 s (bands at 15 k-points) to 23 s (bands at 104 k-points) on 16 vCPUs (AMD EPYC), summing to 46 s.", "Together these used 25 vCPU-minutes."]}}